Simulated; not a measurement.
{"formula": "CsB3O5", "space_group": "P2_12_12_1", "property": "relaxed structure and ground state", "method": {"name": "revPBE", "program": "dft", "in_general": "The crystal is relaxed with density functional theory in a plane-wave PAW code, using revPBE, a GGA functional, with spin. DFT starts from a learned potential's guess (PET-MAD or PET-OMat) where that lies near the starting structure, and from the starting structure too where the guess goes far. A few collinear magnetic orders are tried wherever a moment survives, and the relaxation keeps the starting symmetry unless such an order lowers it. All this is at 0 K, for perfectly ordered crystals, without zero-point energy, spin–orbit coupling, a Hubbard U or long-range dispersion forces."}, "structure": {"cell": {"a": 6.303, "b": 8.668, "c": 10.171}, "sites": [["Cs", "4a", 0.0108, 0.2502, 0.1443], ["B", "4a", 0.0243, 0.9269, 0.799], ["B", "4a", 0.0434, 0.1497, 0.638], ["B", "4a", 0.2568, 0.6315, 0.0342], ["O", "4a", 0.0604, 0.7725, 0.782], ["O", "4a", 0.1169, 0.5687, 0.9461], ["O", "4a", 0.1278, 0.4785, 0.6092], ["O", "4a", 0.1393, 0.0311, 0.7254], ["O", "4a", 0.2172, 0.214, 0.5559]], "relaxed_in": "revPBE", "starting_structure": "a measured one from the Crystallography Open Database", "before_relaxation": {"space_group": "P2_12_12_1", "cell": {"a": 6.213, "b": 8.521, "c": 9.17}, "sites": [["Cs", "4a", 0.0196, 0.2412, 0.1293], ["B", "4a", 0.0288, 0.9247, 0.8051], ["B", "4a", 0.0755, 0.149, 0.6477], ["B", "4a", 0.2342, 0.629, 0.0306], ["O", "4a", 0.0376, 0.772, 0.7672], ["O", "4a", 0.0857, 0.5656, 0.9435], ["O", "4a", 0.127, 0.4786, 0.5974], ["O", "4a", 0.1679, 0.0306, 0.7449], ["O", "4a", 0.248, 0.2147, 0.5589]]}}, "values": {"volume_Å3_per_atom": 15.44, "density_g_per_cm3": 2.93, "formation_energy_eV_per_atom": -2.304, "band_gap_eV": 5.2, "least_direct_gap_eV": 5.27, "magnetic_order": "none"}, "measured": ["Measured at an unlisted temperature: a = 6.213 Å, b = 8.521 Å and c = 9.170 Å (Krogh-Moe, Acta Crystallographica B, 1974; COD 2105428). The relaxed volume is 14.5% larger. In the measured cell, the relaxed fractional coordinates put every atom within 0.26 Å of its measured place."], "notes_on_the_results": {"notes": ["Relaxed CsB₃O₅: space group P2_12_12_1, 36 atoms in the primitive cell, 15.44 Å³ per atom, 2.93 g/cm³", "Neighbours: Cs has 9 O at 3.05 to 3.87 Å [1 more O at 4.01 Å]. B1 and B3 have 3 O at 1.37 to 1.42 Å. B2 has 4 O (3 at 1.49 and 1 at 1.50 Å). O1 has 2 B at 1.37 and 1.49 Å (124° apart) and 1 Cs at 3.05 Å. O2 and O3 have 2 B at 1.37 to 1.50 Å (119 to 128° apart) and 2 Cs at 3.29 to 3.83 Å. O4 has 2 B at 1.38 and 1.49 Å (124° apart) and 2 Cs at 3.29 and 3.39 Å. O5 has 2 B at 1.37 and 1.49 Å (123° apart) and 1 Cs at 3.58 Å. The shortest Cs–B distance is 3.66 Å.", "Formation energy: −2.304 eV per atom, from bcc Cs (space group Im-3m), α-rhombohedral B (space group R-3m) and O₂ molecules.", "Magnetism: no moments survive from a start with parallel spins.", "Band gap (revPBE): 5.20 eV, indirect, from a point near k = (0, 0.44, 0) to Γ. The least direct gap is 5.27 eV, at Γ. Here k is in the reciprocal axes of the conventional cell."]}, "run_times": {"this_calculation": ["The learned potential PET-MAD, first guess at the structure, which DFT may not use (36 atoms): 16 s on 4 vCPUs (Intel Xeon).", "revPBE single point, 2 runs (36 atoms): 27 s (24 k-points, spin-polarised) and 28 s (72 k-points) on 4 vCPUs (AMD EPYC).", "revPBE relaxation, 2 runs (36 atoms, 24 k-points): 9 s (2 steps) and 26 s (10 steps) on 16 vCPUs (AMD EPYC).", "revPBE single point with band energies, 2 runs (36 atoms, 24 k-points): 9 s (bands at 15 k-points) and 21 s (bands at 55 k-points) on 16 vCPUs (AMD EPYC).", "Together these used 22 vCPU-minutes."]}}